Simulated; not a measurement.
{"formula": "RhAuZn2", "space_group": "P4/mmm", "property": "plasma frequency and Fermi velocity", "method": {"name": "r²SCAN", "program": "The DFT code and BoltzTraP2 26.3.1", "known_error": "In our tests on 28 metals, its plasma frequencies missed the measured ones by 13% in the median and were mostly too high, most of all in the magnets Fe and FeSn, at 1.7 and 2.6 times the measured."}, "notes": ["BoltzTraP2 interpolated the bands from 315 irreducible k-points. The sums over the Fermi surface are at 300 K, without spin–orbit coupling. The plasma frequency is Drude's, unscreened. All electrons are taken to have one mean free path λ, which isn't calculated. Correlations that make electrons heavier are left out."], "structure": {"cell": {"a": 4.056, "c": 3.478}, "sites": [["Rh", "1a", 0, 0, 0], ["Au", "1c", 0.5, 0.5, 0], ["Zn", "2e", 0, 0.5, 0.5]], "relaxed_in": "r²SCAN", "starting_structure": "a calculated one from the Open Quantum Materials Database"}, "values": {"plasma_frequency_eV": 4.78, "rms_fermi_velocity_1e5_m_per_s": 8.58, "resistivity_times_mean_free_path_1e-16_ohm_m2": 19.1, "lowest_plasma_frequency_eV": 4.32, "highest_plasma_frequency_eV": 5.58, "resistivity_times_mean_free_path_along_best_axis_1e-16_ohm_m2": 13.9, "resistivity_times_mean_free_path_along_worst_axis_1e-16_ohm_m2": 23.4}, "ground_state": {"method": "r²SCAN", "program": "dft", "energy_above_hull_meV_per_atom": 0, "magnetic_order": "none"}, "notes_on_the_results": {"notes": ["The plasma frequency is 4.32 eV in the ab plane and 5.58 along c, with a root mean square of 4.78. On their own k-mesh, these sums have 0.17 states per eV and atom at the Fermi level.", "The resistivity times λ is 23.4 × 10⁻¹⁶ Ω m² in the ab plane and 13.9 along c, with a harmonic mean of 19.1."]}, "run_times": {"this_property": ["r²SCAN single point with band energies, 3 runs (4 atoms, 768 k-points): from 11 s (bands at 125 k-points) to 14 s (bands at 320 k-points) on 4 vCPUs (AMD EPYC), summing to 36 s.", "BoltzTraP2, band interpolation and Boltzmann transport, 2 runs (4 atoms, 4 bands): 7 s (125 irreducible k-points) and 8 s (315 irreducible k-points) on 4 vCPUs (Intel Xeon).", "Together these used 3.4 vCPU-minutes."]}}